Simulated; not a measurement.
{"formula": "SrHfO3", "space_group": "R-3", "property": "spin–orbit splittings at the band edges", "method": {"name": "r²SCAN with spin–orbit coupling", "program": "dft", "known_error": "In our tests on 11 semiconductors with no atom heavier than tellurium, r²SCAN's split-off energies were typically 5% under the measured ones (in Carrier and Wei, arXiv:cond-mat/0403409), while its gaps are usually too narrow, and its spin splittings have had only one test against measurement (Sakano et al., arXiv:1205.3005)."}, "notes": ["The bands, and so the gap, were made self-consistent with spin–orbit coupling, with no atom moved.", "The crystal has an inversion, which with time reversal keeps every level twofold, so no band's spins are split.", "Coordinates of k are in the reciprocal axes of the conventional cell.", "The remaining notes are on the crystal's structure and ground state.", "The gap in r²SCAN is typically 20 to 30% too narrow, by our tests."], "caution": "The crystal's structure or ground state is in some doubt; see the notes after the results.", "structure": {"cell": {"a": 5.648, "c": 16.065}, "sites": [["Sr", "6c", 0, 0, 0.134], ["Hf", "6c", 0, 0, 0.3456], ["O", "18f", 0.0153, 0.4059, 0.9264]], "relaxed_in": "r²SCAN", "starting_structure": "a calculated one from the Open Quantum Materials Database"}, "values": {"r²SCAN_gap_without_the_coupling_eV": 5.22, "r²SCAN_gap_with_the_coupling_eV": 5.21, "valence_top_at": "near k = (0, 0.42, 0.58)", "conduction_bottom_at": "Γ", "valence_spin_splitting_meV": 0, "valence_spin_splitting_coefficient_α_eV_Å": 0, "conduction_spin_splitting_meV": 0, "conduction_spin_splitting_coefficient_α_eV_Å": 0}, "measured": ["Measured on SrHfO3 (cubic perovskite, Pm-3m): band gap 6.1 eV."], "ground_state": {"method": "r²SCAN", "program": "dft", "energy_above_hull_meV_per_atom": 86, "magnetic_order": "none"}, "notes_on_the_results": {"notes": ["Without the coupling, neither edge is a threefold level that lies clear of the other bands, so no split-off energy is given.", "The remaining notes are on the crystal's structure and ground state.", "The crystal lies 86 meV per atom above another structure of this formula, one from the Materials Project in space group Pnma."]}, "run_times": {"this_property": ["r²SCAN+SOC single point with band energies (10 atoms, 4×4×4 k-mesh, with a search for the band edges over many further k-points): 6 s on 16 vCPUs (Intel Xeon)."]}}